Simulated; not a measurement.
{"formula": "Tb2NiMnO6", "space_group": "P2_1/c", "property": "Bader charges", "method": {"name": "r²SCAN+U (U = 2.4 eV on Ni and 1.7 eV on Mn), with Bader's analysis of the density", "program": "our DFT code", "known_error": "In our tests on ten compounds of lanthanides with 4f in the core, our DFT code's charge on the lanthanide was 0.03 to 0.08 e higher than VASP's, and no other element's differed by more."}, "notes": ["A Bader charge is not an oxidation state: in a salt it's usually smaller, and in an alloy it also counts how the atoms share the space.", "Our own script averages the atoms' charges, and gives any maximum of the density on a bond between two like atoms of a non-metal or metalloid to those atoms.", "The remaining notes are on the crystal's structure and ground state.", "Tb is calculated as trivalent, with its 4f electrons held in the core, so their moment and levels are left out. Its PAW file is pslibrary's, regenerated with an added f projector that was set by agreement with VASP.", "Tb's filled 4f level can really lie above the anions' bands, and narrow the gap greatly.", "In our tests on oxides, the gap in r²SCAN with a U missed measured ones by 0.5 eV on average, and was about as often too wide as too narrow.", "r²SCAN+U can choose the wrong magnetic order, or give one to a crystal that really has none."], "values": {"mean_charges_e": {"Tb": 2.21, "Ni": 1.33, "Mn": 1.97, "O": -1.29}, "mean_basin_volumes_Å3": {"Tb": 13.1, "Ni": 8.2, "Mn": 6.5, "O": 11.3}}, "structure": {"cell": {"a": 5.236, "b": 5.545, "c": 9.125, "beta": 124.62}, "sites": [["Tb", "4e", 0.2307, 0.0696, 0.7491], ["Ni", "2a", 0, 0, 0], ["Mn", "2d", 0.5, 0, 0.5], ["O", "4e", 0.1543, 0.1887, 0.4501], ["O", "4e", 0.2613, 0.7093, 0.4458], ["O", "4e", 0.3601, 0.0318, 0.2581]], "relaxed_in": "r²SCAN+U (U = 2.4 eV on Ni and 1.7 eV on Mn)", "starting_structure": "a calculated one from the Materials Project"}, "ground_state": {"method": "r²SCAN+U", "program": "our DFT code", "energy_above_hull_meV_per_atom": 0, "magnetic_order_without_4f_moments": "ferromagnetic"}, "run_times": {"this_property": ["Our DFT code, r²SCAN+U single point with Bader charges (20 atoms, 200 k-points, spin-polarised): 48 s on 16 vCPUs (AMD EPYC)."]}}